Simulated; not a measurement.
{"formula": "Er5Sb3", "space_group": "P6_3/mcm", "property": "Raman spectrum", "method": {"name": "harmonic modes at Γ, from force constants by displacements in r²SCAN+rVV10", "program": "Our DFT code, with our own scripts for the modes and their symmetries", "known_error": "In our tests on 8 metals, half of 23 measured Raman lines were met within 2.1%, but three were 13 to 15% off."}, "notes": ["Only a few kinds of bond are examined in naming a mode's motion, so it may also stretch others.", "The lines' areas aren't calculated.", "Scattering by magnons is left out.", "The k-points can move a metal's low modes far: in our tests a denser mesh raised one by half in one metal, and made a large imaginary one real in another.", "Our tests of these vibrations against measurement had no crystal with a partly filled 4f shell in the core.", "The values leave out spin–orbit coupling.", "The remaining notes are on the crystal's structure and ground state.", "Er is calculated as trivalent, with its 4f electrons held in the core, so their moment and levels are left out. Its PAW file is pslibrary's, regenerated with an added f projector that was set by agreement with VASP.", "The ground state's values with spin–orbit coupling are our DFT code's without it, plus the changes that VASP finds in r²SCAN, since our DFT code can't add it with our PAW files that hold 4f electrons in the core."], "caution": "Some of these results are doubtful; see the notes after them.", "structure": {"cell": {"a": 8.823, "c": 6.177}, "sites": [["Er", "4d", "1/3", "2/3", 0], ["Er", "6g", 0.2471, 0, 0.25], ["Sb", "6g", 0.6118, 0, 0.25]], "relaxed_in": "r²SCAN+rVV10", "starting_structure": "a calculated one from the Materials Project"}, "values": {"lines_allowed_by_symmetry": 10, "strongest_line_cm-1": null, "strongest_line_percent_of_area": null, "strongest_line_efficiency_1e-9_per_cm_per_sr": null, "total_efficiency_1e-9_per_cm_per_sr": null, "lines": [{"frequency_cm-1": 61, "symmetry": "E1g", "kinetic_energy_and_motion": "Er 73%, Sb 27%"}, {"frequency_cm-1": 73, "symmetry": "E2g", "kinetic_energy_and_motion": "Er 98%"}, {"frequency_cm-1": 78, "symmetry": "E1g", "kinetic_energy_and_motion": "Er 92%"}, {"frequency_cm-1": 81, "symmetry": "E2g", "kinetic_energy_and_motion": "Er 67%, Sb 33%"}, {"frequency_cm-1": 93, "symmetry": "A1g", "kinetic_energy_and_motion": "Er 86%"}, {"frequency_cm-1": 112, "symmetry": "E2g", "kinetic_energy_and_motion": "Er 79%, Sb 21%"}, {"frequency_cm-1": 134, "symmetry": "E1g", "kinetic_energy_and_motion": "Sb 65%, Er 35%; stretches Er–Sb"}, {"frequency_cm-1": 138, "symmetry": "A1g", "kinetic_energy_and_motion": "Sb 86%; stretches Er–Sb"}, {"frequency_cm-1": 151, "symmetry": "E2g", "kinetic_energy_and_motion": "Sb 88%; stretches Er–Sb"}, {"frequency_cm-1": 168, "symmetry": "E2g", "kinetic_energy_and_motion": "Sb 57%, Er 43%; stretches Er–Sb"}], "optical_modes_by_where_symmetry_allows_them": {"Raman": "2A1g + 3E1g + 5E2g", "infrared": "2A2u + 4E1u", "neither Raman nor infrared": "3A2g + B1g + 3B1u + 2B2g + 2B2u + 3E2u"}}, "ground_state": {"method": "r²SCAN+rVV10", "program": "our DFT code", "energy_above_hull_meV_per_atom": 0, "magnetic_order_without_4f_moments": "ferromagnetic", "kind_of_order_is_decided_in_this_method": false}, "notes_on_the_results": {"notes": ["In r²SCAN+rVV10 the crystal has no gap, so any laser would be in resonance.", "A separate calculation of its harmonic spectrum, by frozen waves, found no imaginary mode at its own wavevectors.", "The remaining notes are on the crystal's structure and ground state.", "The magnetic order is undecided, since a rougher run with opposed spins, which are slight within the atomic spheres, ended near or below parallel spins and wasn't followed up. DFT often gives a metal weak moments, outside its 4f shells, that the real one lacks, so this one's may not be real. In the real crystal, ordered 4f spins can induce such weak moments, and set their order."]}, "run_times": {"this_property": ["Our DFT code, r²SCAN+rVV10 finite-difference Γ-point phonons with their ground state (16 atoms, 288 k-points, spin-polarised): 27 min on 16 vCPUs (Intel Xeon)."]}}